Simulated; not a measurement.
{"formula": "VAu", "space_group": "C2/m", "property": "magnetocrystalline anisotropy and orbital moments", "method": {"name": "r²SCAN with spin–orbit coupling, in the projected form, by second variation, summed by tetrahedra", "program": "dft", "known_error": "On 20 ferromagnetic metals in our tests, given their measured structures and orders, it had the measured easy direction for 16 and the anisotropy constant within a factor of two for 10, but another order can reverse its sign. r²SCAN has no unique form for spins that can tilt. On 60 random magnets with small cells, in the DFT code but with smearing, older PAW data and coarser k-meshes, the spin–orbit part in its multicollinear form, which we trust less, differed from the projected form's by a median of 21%, and had the other sign for 6. In the projected form, second variation came within 10% of self-consistent runs for 56 of the 58 of those that had both."}, "notes": ["These values belong to the calculated collinear order, which may well not be the real one, and another order would have others.", "With so heavy an element, second variation can be a third off a self-consistent result.", "The remaining notes are on the crystal's structure and ground state.", "r²SCAN can give a metal moments that are too large, or that the real one lacks, and can choose the wrong order."], "values": {"anisotropy_constant_MJ_per_m3": 0.54, "anisotropy_energy_meV_per_magnetic_atom": 0.11, "easy_axis": "[1 0 −0.28]", "hard_axis": "b", "direction_is_clear_of_the_k_point_error": true, "orbital_moments_μB": {"spins along [1 0 −0.28]": {"V": -0.011, "Au": 0.001}, "spins along [1 0 0.83]": {"V": 0.001, "Au": 0.002}}}, "structure": {"cell": {"a": 3.969, "b": 3.977, "c": 8.051, "beta": 92.6}, "sites": [["V", "4i", 0.2057, 0, 0.1154], ["Au", "4i", 0.2649, 0, 0.6421]], "relaxed_in": "r²SCAN", "starting_structure": "a calculated one from the Alexandria database"}, "ground_state": {"method": "r²SCAN", "program": "dft", "energy_above_hull_meV_per_atom": 107, "magnetic_order": "antiferromagnetic"}, "notes_on_the_results": {"notes": ["In the calculated order, spins are parallel out to 2.42 Å, and opposed in all of the V–V pairs at 2.75 Å and in all at 2.81 Å. The real crystal's pattern can be another.", "Spin–orbit coupling is added to the collinear state by second variation. In r²SCAN the spin moments within atomic spheres are V ±1.35 μB.", "The easiest direction is [1 0 −0.28]. Spins along [1 0 0.83] cost 0.106 meV per magnetic atom more, and along b, the hardest, 0.141. The barrier between the first two is K = 0.54 MJ/m³, to within about 0.05 from the k-points and how they are summed.", "In meV per magnetic atom, the energy along [1 0 0.83] less that along [1 0 −0.28] is made of +0.114 from spin–orbit coupling in second variation with smearing, +0.007 from removing the smearing and −0.015 from the dipolar fields between the atoms (without a sample's shape). Half the change in each element's spin–orbit energy is V +0.043, Au +0.079. That splits what two elements cause together equally between them, and would add up to the first part if second order were exact.", "Orbital moments are means over a site's atoms, projected on orthogonalised (Löwdin) atomic orbitals, in second variation, and positive where parallel to the atom's spin.", "The dipolar part is summed over the spin density of the run without spin–orbit coupling. It leaves out each atom's field on itself, taking an atom to be all the points that lie nearest to it. With touching spheres as the atoms, it would be −0.014 meV per magnetic atom, in place of −0.015.", "In its projected form, r²SCAN sees the spin density only along the direction that is being tested, so a tilt of the spins away from that direction has no exchange field.", "The finest k-mesh has 2,880 points. The directions' energies are summed on it by tetrahedra, which have no smearing but converge more slowly with the k-mesh. The density, the spin and orbital moments and the elements' shares have a Gaussian smearing of 0.1 eV. The PAW data and the cutoff, of 462 eV, are the defaults of the DFT code.", "The anisotropy is for 0 K, and includes the dipolar energy. We haven't tested the orbital moments against measurements. The anisotropy belongs to the distorted crystal, and can be quite different in space group P2_1/m, with which the relaxation began.", "The remaining notes are on the crystal's structure and ground state.", "The crystal's relaxation began in space group P2_1/m with 4 atoms in the primitive cell, and didn't keep that symmetry.", "Another structure of this formula, one built by analogy with a form of TaAu, in space group P4/mmm, lies 71 meV per atom below the crystal."]}, "run_times": {"this_property": ["r²SCAN single point (8 atoms, 360 k-points, spin-polarised): 15 s on 8 vCPUs (Intel Xeon).", "NumPy and SciPy, dipolar sum over the spin density: 1 s on 8 vCPUs (Intel Xeon).", "r²SCAN single point with force-theorem magnetic anisotropy, continued from the converged state (8 atoms, 360 k-points, 2,880-point k-mesh for the non-self-consistent bands, spin-polarised): 8.3 min on 8 vCPUs (Intel Xeon).", "Together these used 68 vCPU-minutes."]}}